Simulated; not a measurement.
{"formula": "Ga2AsP", "space_group": "I-42d", "property": "point defect", "of": {"defect": "interstitial As"}, "method": {"name": "HSE06 supercell at one k-point, with the atoms held where r²SCAN left them after a search in PBEsol, and corrected for its size", "program": "VASP 6.6.1, with our DFT code for the band gap and the permittivities, and pydefect 0.10.1 for the correction"}, "notes": ["Charges from +1 to −3 were calculated, in a supercell of 48 atoms whose images lie 10.4 Å apart. There, at one mean-value k-point, away from Γ, VASP relaxed 24 defect structures with PBEsol, and then, with r²SCAN, the best at each charge that the defect held. A relaxation stops, often at its first step in the second functional, once it is predicted to gain under 4 meV more in the first or 8 meV in the second, and that gain is counted. One that runs out of steps may have up to 50 meV left. The size correction (after Kumagai and Oba) uses a static permittivity of 12.3 to 12.4 by axis.", "Only its likeliest places were calculated, so a lower one may have been missed. Only the nearest neighbours are listed, so longer bonds may be left out.", "The remaining notes are on the crystal's structure and ground state.", "The gap in r²SCAN is typically 20 to 30% too narrow, by our tests."], "structure": {"cell": {"a": 5.558, "c": 11.104}, "sites": [["Ga", "8d", 0.2621, 0.25, 0.125], ["As", "4a", 0, 0, 0], ["P", "4b", 0, 0, 0.5]], "relaxed_in": "r²SCAN", "starting_structure": "a calculated one from the Alexandria database"}, "values": {"host_band_gap_eV": 2.05, "stable_charges": [1, -1], "further_charges_may_be_stable": true, "transition_levels": [{"charges": "+1/-1", "above_valence_band_eV": 1.07, "below_conduction_band_eV": 0.98}]}, "ground_state": {"method": "r²SCAN", "program": "our DFT code", "energy_above_hull_meV_per_atom": 3, "magnetic_order": "none"}, "notes_on_the_results": {"notes": ["VASP then ran HSE06 on three of the defect's structures and on the perfect cell, with the atoms held. Those are the states that were stable in r²SCAN or might become so, and the hybrid hasn't tested any other charge. The valence-band top is the perfect cell's highest level, moved by r²SCAN's step from its k-point to the true top, and the gap of 2.1 eV is HSE06's by our DFT code.", "As the Fermi level rises through the gap, the defect's charge goes from +1 to −1. (+1/−1) lies 1.07 eV above the valence-band top and 0.98 eV below the conduction-band bottom. It takes more than one electron at once, but there the charge 0 lies 0.04 eV higher, so near that a negative U isn't shown.", "Counting from the valence-band top, the study from r²SCAN's energies, in the same gap, has (+1/0) at 0.97 eV; (0/−1) at 0.98 eV.", "At a charge of −1, it has 1 P at 2.27 Å and 2 Ga at 2.32 to 2.37 Å, and one P atom has moved 1.2 Å away from it. At a charge of +1, it has 1 Ga at 2.29 Å and 2 As at 2.38 to 2.44 Å, and one Ga atom has moved 0.9 Å away from it.", "The remaining notes are on the crystal's structure and ground state.", "An estimate puts this formula's other structure higher. It rests on a stored DFT result in our DFT code's r²SCAN+rVV10, shifted by a fit to the scale of our DFT code's r²SCAN. Only the shift depends on a structure that a learned potential relaxed."], "on_the_method": {"known_error": "This sort of defect wasn't checked systematically, but donors' levels deeper than 0.1 eV were 0.3 eV from measured ones on average, and anion vacancies' 0.5 eV."}}, "run_times": {"this_property": ["Our DFT code, r²SCAN single point (8 atoms, 75 k-points): 8 s on 4 vCPUs (Intel Xeon).", "Our DFT code, HSE06 single point with band energies (8 atoms, 75 k-points, bands at 3 k-points): 26 s on 16 vCPUs (AMD EPYC).", "Our DFT code, r²SCAN single point with band energies (8 atoms, 147 k-points, bands at 4 k-points): 10 s on 4 vCPUs (Intel Xeon).", "Our DFT code, r²SCAN DFPT Γ-point phonons, permittivity and Born charges with their ground state (8 atoms, 5×5×5 k-mesh, 8×8×8 k-mesh for the density and further k-points of its own for the field's response): 42 s on 16 vCPUs (AMD EPYC).", "pydefect, finite-size charge corrections, 28 runs: 2 to 4 s each on 4 vCPUs, summing to 74 s.", "Its runs, timed or not, include those on the perfect crystal, and the semilocal search for the defect's structures."]}}